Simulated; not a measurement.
{"formula": "RuZnSb6", "space_group": "C2/m", "property": "relaxed structure and formation energy", "method": {"name": "r²SCAN+rVV10", "program": "dft"}, "notes": ["A learned potential took the relaxation's first steps, and DFT finished it. No distortion of lower symmetry was looked for, except any that an order of spins or orbitals brings, so the crystal may be unstable against one.", "The values with spin–orbit coupling rest on a further run, with no atom moved. All the others leave it out.", "The hull is built from a list of measured and predicted phases of these elements, in the same method. Most of those were relaxed by a learned potential and then loosely by DFT, which in a few left the potential's cell as it was.", "In our tests the cohesive energies of 22 transition metals missed by 0.4 eV per atom on average, and a compound carries its elements' errors in proportion.", "The states at the Fermi level are averaged over about 0.1 eV.", "A label such as Sb1 counts that element's sites, in the structure's order.", "The formation energy is relative to hcp Ru, hcp Zn and rhombohedral Sb.", "Our list of phases has no other structure of this formula, so none was compared."], "values": {"formation_energy_eV_per_atom": -0.038, "energy_above_hull_meV_per_atom": 95, "cohesive_energy_eV_per_atom": 3.18, "band_gap_eV": 0.0, "states_at_fermi_level_per_eV_per_atom": 0.47, "unenhanced_sommerfeld_coefficient_mJ_per_K2_per_mol_of_atoms": 1.1, "density_g_per_cm3": 7.07, "volume_Å3_per_atom": 26.32, "magnetic_order": "none", "formation_energy_with_spin_orbit_eV_per_atom": -0.038, "band_gap_with_spin_orbit_eV": 0.0, "states_at_fermi_level_with_spin_orbit_per_eV_per_atom": 0.44, "dimensions_of_bonding": 3, "is_polar": false, "nearest_neighbours_Å": {"Ru–Sb": 2.61, "Zn–Sb": 2.73}, "neighbours": {"Ru": "6 Sb (2 at 2.61, 2 at 2.62 and 2 at 2.63 Å) [octahedron, angles 84 to 96°]", "Zn": "6 Sb (2 at 2.73 and 4 at 2.78 Å) [octahedron, angles 80 to 100°]", "Sb1": "2 Zn at 2.73 Å and 2 Sb at 2.87 and 2.96 Å", "Sb2": "2 Ru at 2.63 Å and 2 Sb at 2.87 and 2.96 Å", "Sb3": "1 Ru at 2.61 Å, 1 Zn at 2.78 Å and 2 Sb at 2.88 and 2.92 Å", "Sb4": "1 Ru at 2.62 Å, 1 Zn at 2.78 Å and 2 Sb at 2.87 and 2.92 Å"}, "lowest_mixture_of_other_formulas": [{"formula": "RuSb2", "space_group": "Pnnm", "share_of_atoms": 0.375, "formation_energy_eV_per_atom": -0.296, "structure_is_from": "the Materials Project"}, {"formula": "ZnSb2", "space_group": "P2_1/c", "share_of_atoms": 0.375, "formation_energy_eV_per_atom": -0.056, "structure_is_by_analogy": true}, {"formula": "Sb", "share_of_atoms": 0.25}], "energy_above_that_mixture_meV_per_atom": 95}, "structure": {"cell": {"a": 13.354, "b": 9.365, "c": 9.475, "beta": 134.7}, "sites": [["Ru", "4e", 0.25, 0.25, 0], ["Zn", "4f", 0.25, 0.25, 0.5], ["Sb", "4i", 0.1423, 0, 0.2923], ["Sb", "4i", 0.169, 0, 0.0166], ["Sb", "8j", 0.0096, 0.3463, 0.8555], ["Sb", "8j", 0.1509, 0.156, 0.6613]], "relaxed_in": "r²SCAN+rVV10", "before_relaxation": {"source": "a calculated one from the Alexandria database", "space_group": "C2/m", "cell": {"a": 13.516, "b": 9.454, "c": 9.589, "beta": 134.6}, "sites": [["Ru", "4e", 0.25, 0.25, 0], ["Zn", "4f", 0.25, 0.25, 0.5], ["Sb", "4i", 0.1398, 0, 0.2899], ["Sb", "4i", 0.1706, 0, 0.017], ["Sb", "8j", 0.0103, 0.3449, 0.8563], ["Sb", "8j", 0.1514, 0.1561, 0.6624]]}}, "notes_on_the_results": {"notes": ["No lower state came from starting with parallel or opposed spins."], "on_the_method": {"known_error": "On compounds with a large volume per atom in our tests, it missed measured formation enthalpies by 0.06 eV per atom and volumes by 1.7% on average. Its competing phases and elements may have used any of our builds. Put on one zero, their energies agreed within 0.13 meV per atom in nine of ten, but about one magnetic run in fifty ended in another state."}}, "run_times": {"relaxation_and_ground_state": ["The learned potential PET-MAD, first guess at the structure, which DFT may not use (16 atoms): 8 s on 4 vCPUs (AMD EPYC).", "r²SCAN+rVV10 single point, 12 runs: from 6 s (16 atoms, 3×3×3 k-mesh, spin-polarised) to 39 s (32 atoms, 50 k-points, spin-polarised, light settings) on 16 vCPUs, summing to 3.9 min.", "r²SCAN+rVV10 relaxation (16 atoms, 105 k-points, 6 steps): 12 s on 16 vCPUs (AMD EPYC).", "r²SCAN+rVV10 single point with band energies (16 atoms, 105 k-points, bands at 171 k-points): 18 s on 16 vCPUs (AMD EPYC).", "r²SCAN+rVV10 single point with density of states (16 atoms, 45 k-points, 360-point k-mesh for the density of states): 20 s on 16 vCPUs (Intel Xeon).", "r²SCAN+rVV10+SOC single point with density of states (16 atoms, 45 k-points, 360-point k-mesh for the density of states): 1.9 min on 16 vCPUs (Intel Xeon).", "Together these used 1.8 vCPU-hours."]}}